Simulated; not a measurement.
{"film": "amorphous Ga–Zn oxide (Ga:Zn = 1:5)", "defect": "an oxygen vacancy", "method": "Plane-wave PAW DFT in VASP 6.6.1, with the potentials In_d, Ga_d_GW, Zn, O and H, at 450 eV, in a periodic amorphous cell of about 72 metal atoms, made self-consistent at the one k-point (¼, ¼, ¼). Each run begins with a rough one in PBEsol, which in a charged cell gives a BRMIX warning, as it starts from neutral atoms. Every run is a single point at a structure that r²SCAN relaxed in our DFT code, in a cell that a learned potential had quenched. A defect's structure is a minimum from a search about one site. It needn't be the lowest there, nor its charge the stable one. The cell has one defect for about 100 O, and a uniform background cancels any charge. Its O are matched to the perfect film's by the least movement, which also names any vacant site, and a distance from the defect is from the nearest of that site and its H. r²SCAN and LAK are meta-GGAs, and HSE06 is a screened hybrid. A shift is a core electron's binding energy, as XPS sees it, less its element's mean in the perfect cell. An initial-state shift has no hole, and is that of the depth of r²SCAN's 1s level, for the metals too. A shift with the hole comes from the cost in total energy of taking an electron from one atom's O 1s, In 3d, Ga 2p or Zn 2p shell and out of the cell, while the valence electrons relax, without spin, and the atoms and the other core electrons are held. That cost less the 1s level's depth is set against its mean over eight O, or two atoms of that metal, drawn at random from the perfect cell, and the difference is added to the initial-state shift. A defect's cell is aligned with the perfect one on the levels of the half of the atoms that lie furthest from the defect. The atoms described are any hydroxyl's O, the nearest metal to any H on metal and, where electrons are trapped, the nearby metal or pair of metals whose spheres gain most s electrons in r²SCAN. Beside an H, those must also match the metals that hold the electrons in our DFT code. If that leaves no O or no metal, the most changed one is added, which is that within 4 Å whose 1s level the defect moves most, up or down. In, Ga and Zn count as bonded to O within 2.65, 2.35 and 2.5 Å, and to H within 2.45, 2.2 and 2.25, and H to O within 1.3.", "film's_making": "The film is modelled by 7 cubic, periodic and stoichiometric cells of 150 atoms, with no surface and no hydrogen of their own. A learned potential cooled each from a melt, at 30 K/ps from 1,900 to 700 K, at no pressure. Most compositions were cooled more slowly, but those like this one then tend to crystallise. 1 more of this film's cells was dropped for beginning to crystallise. r²SCAN relaxed the cells to zero pressure, though a cube keeps a shear stress of about 1 GPa, and aged them: it put a vacancy (neutral, and +2) or a proton at each O, or a hydride beside each metal atom, relaxed, undid that and relaxed again, and kept any form that was over 0.04 eV lower with no O–O or metal–metal bond. A wider search can still find lower ones. A sputtered or ALD film isn't made so, and its structure may differ.", "known_errors": "An initial-state shift can have the wrong sign beside a defect: in our first 450 or so defects, r²SCAN's hole added 0.4 to 1.0 eV at a hydroxyl, and took 0.3 to 1.0 eV from a metal with trapped electrons, 0.2 ± 0.1 from a hydride's metal and 0.1 ± 0.2 from an O beside a vacancy. Beside a charged defect that was alone, with no free carriers, the shifts would be roughly 0.2 eV higher for each positive charge and lower for each negative one, which can be 100% of them, and that isn't added. The few drawn atoms leave the zero of the shifts with a hole unsure by about 0.04 eV, or 8% of a shift of 0.5 eV. In five defects' cells, a cutoff of 600 eV or four k-points moved r²SCAN's shifts by at most 0.01 eV, or 2% of their mean size. Between gases, such shifts were within about 5% of those of PySCF with all electrons, though each metal had only two or three gases. No larger cell was tried, and no second code has repeated a film.", "lab_check": "Against hydroxyls' measured O 1s shifts in eight crystalline hydroxides and oxyhydroxides, r²SCAN's were 14% (0.16 eV) off on average, mostly too small, which passes our bar of 25%. LAK's and HSE06's were 12% off. In amorphous InGaZnO₄, ZnGa₂O₄ and ZnAl₂O₄, seven separations of O 1s from a metal's line, less the same in that metal's own oxide, were 92% (0.23 eV) off in r²SCAN, which misses that bar, though the sources themselves scatter by 0.1 to 0.3 eV. The shifts of metal–metal bonds in GaSe and InSe had the right sign and were 33% too small, but are too few for a test. No shift at a vacancy or a hydride was checked.", "series": "XPS shifts: oxygen vacancies in amorphous Ga–Zn oxide (Ga:Zn = 1:5)", "cell": {"name": "cell 4, site 143", "atoms_with_no_defect": "Ga12 Zn60 O78", "side_Å": 12.46, "film's_density_g/cm³": 5.27}, "charge": "+2", "metals_about_the_vacant_site_in_the_perfect_film": "Zn4", "atoms_within_4_Å_of_the_defect_or_described_below,_by_their_numbers_in_this_cell,_xyz_in_Å": "the vacant site: 0.00 0.00 0.00; Zn 62: 1.72 -0.21 1.46; Zn 33: -2.29 -0.75 0.24; Zn 45: 0.29 2.44 0.73; O 148: -0.55 2.51 -0.97; O 105: 1.08 1.37 2.23; O 134: 3.09 0.10 0.18; O 129: -3.03 0.84 0.34; O 137: 1.85 -1.52 -2.10; Zn 44: 0.45 2.12 -2.53; O 144: -2.24 -2.51 0.22; Zn 53: 0.17 -1.64 -3.02; O 112: 0.27 0.34 -3.54; O 99: 1.99 -1.70 2.55; O 138: 2.18 3.08 0.38; Zn 66: 3.40 -1.44 -1.01; O 133: -1.75 -1.60 -3.02; Zn 27: 3.25 1.94 -0.77; Zn 36: 2.25 0.11 -3.16; O 142: -1.10 3.09 2.08; O 136: 2.44 1.90 -2.53", "atoms": [{"line": "O 1s of atom 99", "is": "the most changed O within 4 Å", "neighbours_(and_how_many_O_each_metal_has)": "Zn at 1.87 Å (3 O), Zn at 1.89 Å (4 O), Zn at 1.89 Å (4 O), Zn at 2.20 Å (5 O)", "from_the_defect_Å": 3.66, "in_the_perfect_film": "Zn at 1.87 Å (4 O), Zn at 1.92 Å (5 O), Zn at 1.92 Å (4 O), Zn at 2.08 Å (5 O)", "moved_from_there_Å": 0.25, "initial-state_shift_in_r²SCAN_eV": 0.53, "of_which_the_change_from_the_perfect_film_eV": 0.58, "shift_with_the_hole_eV": {"r²SCAN": 0.59, "LAK": 0.57, "HSE06": 0.61}}, {"line": "Zn 2p of atom 33", "is": "the most changed metal within 4 Å", "neighbours": "O at 1.75 and 1.76 Å; nearest metal Zn at 2.78 Å", "from_the_defect_Å": 2.42, "in_the_perfect_film": "O at 1.87, 1.88 and 1.89 Å; nearest metal Zn at 2.88 Å", "moved_from_there_Å": 0.57, "initial-state_shift_in_r²SCAN_eV": 2.41, "of_which_the_change_from_the_perfect_film_eV": 1.76, "shift_with_the_hole_eV": {"r²SCAN": 1.94, "LAK": 1.87, "HSE06": 2.12}}], "other_atoms_within_4_Å": {"columns": "the atom (and its neighbours), its distance from the defect in Å, its initial-state shift in r²SCAN, and the change in that from the perfect film, in eV", "rows": ["Zn 62 (3 O, was 4 O) 2.27 0.81 1.03", "Zn 45 (4 O) 2.57 0.10 0.13", "O 148 (GaZn2) 2.75 -0.12 0.22", "O 105 (Zn4) 2.83 0.18 0.49", "O 134 (Zn4) 3.10 0.21 0.48", "O 129 (Zn4) 3.17 0.68 0.54", "O 137 (Zn4) 3.19 -0.02 -0.27", "Zn 44 (4 O) 3.33 -0.31 0.01", "O 144 (Zn4) 3.37 0.70 0.41", "Zn 53 (4 O) 3.44 0.39 0.10", "O 112 (Zn5, was Zn4) 3.56 -0.42 0.02", "O 138 (Zn4) 3.79 -0.09 -0.09", "Zn 66 (4 O) 3.83 -0.18 0.11", "O 133 (Zn4) 3.84 0.65 0.08", "Zn 27 (4 O) 3.86 -0.59 0.02", "Zn 36 (4 O) 3.88 0.26 0.14", "O 142 (Zn4) 3.88 -0.06 -0.32", "O 136 (Zn4) 3.99 0.15 0.06"]}, "initial-state_shifts_in_r²SCAN_of_the_cell's_77_O": {"mean_change_from_the_perfect_film_of_the_12_within_4_Å_eV": 0.18, "greatest_eV": {"here": 1.03, "at_the_same_sites_in_the_perfect_film": 0.91}, "number_over_+0.8_eV": {"here": 2, "at_the_same_sites_in_the_perfect_film": 1}}, "rough_addition_to_the_shifts_beside_the_defect_if_it_were_alone,_with_no_background_or_free_carriers,_as_a_point_charge_in_the_film's_calculated_static_permittivity_eV": 0.48, "mean_seconds_for_one_hole_on_16_vCPUs,_with_the_last_two_starting_from_r²SCAN's_orbitals": {"the start in PBEsol": 162, "r²SCAN": 203, "LAK": 230, "HSE06": 1846}, "run_times": ["r²SCAN ground state, with core levels and field gradients, in VASP, 2 runs (149 to 150 atoms): 419 to 489 s each on 16 vCPUs (AMD EPYC).", "single points with a core hole in r²SCAN, then LAK, then HSE06, in VASP, 2 runs (149 atoms): 2,255 to 2,630 s each on 16 vCPUs (AMD EPYC, Intel Xeon).", "LAK ground state, with core levels and field gradients, in VASP (149 atoms): 493 s on 16 vCPUs (Intel Xeon).", "HSE06 ground state, with core levels and field gradients, in VASP (149 atoms): 3,093 s on 16 vCPUs (Intel Xeon)."]}